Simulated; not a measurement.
{"formula": "Co3Ge", "space_group": "P6_3/mmc", "property": "magnetocrystalline anisotropy and orbital moments", "method": {"name": "r²SCAN with spin–orbit coupling, in the projected form, by second variation, summed by tetrahedra, without the spins' canting", "program": "dft", "known_error": "On 20 ferromagnetic metals in our tests, given their measured structures and orders, it had the measured easy direction for 16 and the anisotropy constant within a factor of two for 10, but another order can reverse its sign. r²SCAN has no unique form for spins that can tilt. On 60 random magnets with small cells, in the DFT code but with smearing, older PAW data and coarser k-meshes, the spin–orbit part in its multicollinear form, which we trust less, differed from the projected form's by a median of 21%, and had the other sign for 6."}, "notes": ["The anisotropy is for 0 K, and includes the dipolar energy. We haven't tested the orbital moments against measurements.", "The remaining notes are on the crystal's structure and ground state.", "r²SCAN puts the magnetic metals Cr, Fe and Co too low in energy beside many of their compounds, so one that has been made can seem unstable, most of all where that element is among its competing phases.", "r²SCAN can give a metal moments that are too large, or that the real one lacks, and can choose the wrong order."], "caution": "The crystal's structure or ground state is in some doubt; see the notes after the results.", "structure": {"cell": {"a": 5.019, "c": 4.137}, "sites": [["Co", "6h", 0.8337, 0.6674, 0.25], ["Ge", "2c", "1/3", "2/3", 0.25]], "relaxed_in": "r²SCAN", "starting_structure": "a calculated one from the Open Quantum Materials Database"}, "values": {"anisotropy_constant_MJ_per_m3": -3.23, "anisotropy_energy_meV_per_magnetic_atom": -0.3, "easy_plane_at_right_angles_to": "c", "direction_is_clear_of_the_k_point_error": true, "field_that_turns_it_out_of_the_plane_T": 7.2, "spin_magnetisation_T": 1.13, "orbital_moments_μB": {"spins along c": {"Co": 0.052}, "spins along a": {"Co": 0.075}}}, "ground_state": {"method": "r²SCAN", "program": "dft", "energy_above_hull_meV_per_atom": 117, "magnetic_order": "ferromagnetic", "kind_of_order_is_decided_in_this_method": false}, "notes_on_the_results": {"notes": ["Spin–orbit coupling is added to the collinear state by second variation. In r²SCAN the spin moments within atomic spheres are Co 1.56, Ge −0.05 μB.", "The spins lie in the plane at right angles to c. Along c they cost 0.304 meV per magnetic atom more, so K = −3.23 MJ/m³, to within about 0.15 from the k-points and how they are summed.", "In meV per magnetic atom, the energy along a less that along c is made of −0.276 from spin–orbit coupling in second variation with smearing, −0.027 from removing the smearing and +0.000 from the dipolar fields between the atoms (without a sample's shape). Half the change in each element's spin–orbit energy is Co −0.272, Ge +0.000. That splits what two elements cause together equally between them, and would add up to the first part if second order were exact.", "Orbital moments are means over a site's atoms, projected on orthogonalised (Löwdin) atomic orbitals, in second variation, and positive where parallel to the atom's spin.", "As a magnet it has no easy axis, and so no magnetic hardness.", "The dipolar part is summed over the spin density of the run without spin–orbit coupling. It leaves out each atom's field on itself, taking an atom to be all the points that lie nearest to it.", "In its projected form, r²SCAN sees the spin density only along the direction that is being tested, so a tilt of the spins away from that direction has no exchange field. Symmetry lets the spins cant when they lie along some of these directions. The projected form leaves out the energy of that canting, which can exceed the whole anisotropy, and reverse its sign.", "By the DFT code's own check, the state without spin–orbit coupling may be unstable. No lower one was sought, and it could have another anisotropy.", "The finest k-mesh has 4,608 points. The directions' energies are summed on it by tetrahedra, which have no smearing but converge more slowly with the k-mesh. The density, the spin and orbital moments and the elements' shares have a Gaussian smearing of 0.1 eV. The PAW data and the cutoff, of 561 eV, are the defaults of the DFT code.", "The remaining notes are on the crystal's structure and ground state.", "Another structure of this formula, one built by analogy with a form of Fe₃Ge, in space group Fm-3m, lies 83 meV per atom below the crystal.", "The magnetic order is undecided, since the lowest states are too close to rank with confidence."]}, "run_times": {"this_property": ["r²SCAN single point (8 atoms, 576 k-points, spin-polarised): 23 s on 4 vCPUs (Intel Xeon).", "NumPy and SciPy, dipolar sum over the spin density: 5 s on 4 vCPUs (Intel Xeon).", "r²SCAN single point with force-theorem magnetic anisotropy, continued from the converged state (8 atoms, 576 k-points, 4,608-point k-mesh for the non-self-consistent bands, spin-polarised): 2.7 min on 4 vCPUs (Intel Xeon).", "Together these used 13 vCPU-minutes."]}}